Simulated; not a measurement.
{"material": "amorphous SiO₂/largely crystalline HfO₂ with an oxide layer of 75% La and 25% Zr", "family": "dipole layers between amorphous silica and largely crystalline hafnia", "design": {"dopant": "La", "codopant": "Zr", "share": 25}, "added_cations_1e14_per_cm2": {"La": 5.44, "Zr": 1.81}, "method": "Learned potentials made this structure. NEP89 quenched the two films, and PET-MAD relaxed them, and then, with every mass set to 25 u, melted the middle of the stack at 5000 K, held it at 3200 K for 4.5 ps, cooled it to 1400 K in 9 ps and then to 100 K, and relaxed it. r²SCAN at 500 eV (PAW, Γ point, dipole correction) then relaxed it for up to 12 steps, towards 0.12 eV/Å. Atoms tagged 0 stayed where the potentials put them, and those tagged 2 moved as one body. The undoped stacks' and crystalline oxides' values were calculated beforehand in the DFT code, with the same PAW files. A threshold shift is the vacuum step of a blank, which is the same stack with a layer of HfO₂, less this stack's.", "check_against_measurements": "This method missed its check: for six elements, differences between mean shifts were 0.32 V off, where 0.25 was allowed and predicting no change gives 0.44. That supports a large change's direction, and not its size. The other quantities are unchecked. No measured shift was compared for Zr.", "limits": "There is no silicon channel, gate metal or fixed charge, and the layer was put at the interface by hand. The potentials have no explicit long-range electrostatics. PET-MAD's energies favour large dipoles more than r²SCAN's do, so it probably exaggerates differences between layers. The slab's free faces can set its gap. The melt's height is fixed by an assumed volume for each oxide, which the added thickness mostly repeats.", "note": "This is one small glass. Its step scatters from glass to glass by 0.6 to 1.2 V, depending on the layer, so only the mean of many is a prediction. A state's shares are as the DFT code divides it among the atoms, and another division would give other shares.", "zero_of_the_shifts": "The blank only adds HfO₂ to HfO₂, which should shift nothing, yet its vacuum step lies 0.26 ± 0.05 V from that of the stack with no layer, for an unknown cause. So the zero of these shifts is unsure by about that much, and those from the blank were mostly more negative than the measured ones.", "threshold_shift_of_all_cells_V": {"mean": -0.582, "standard_error": 0.071, "cells": 128, "mean_from_the_stack_with_no_layer": -0.317}, "r2SCAN": {"vacuum_step_hafnia_less_silica_eV": -0.083, "slab_gap_eV": 4.234, "highest_filled_state_shares": {"O": 0.95, "Si": 0.0, "Hf": 0.05, "Zr": 0.0, "La": 0.0}, "lowest_empty_state_shares": {"O": 0.66, "Si": 0.28, "Hf": 0.0, "Zr": 0.01, "La": 0.05}, "threshold_shift_V": -1.334, "largest_force_left_eV_per_angstrom": 0.107, "dopants": {"La": {"effective_coordination_number": 5.23, "oxygen_bond_angstrom": 2.422, "share_of_its_oxygens_on_Si": 0.5, "share_of_its_oxygens_on_Hf": 0.5}, "Zr": {"effective_coordination_number": 5.06, "oxygen_bond_angstrom": 2.07, "share_of_its_oxygens_on_Si": 0.27, "share_of_its_oxygens_on_Hf": 0.55}}, "Si_O_Si_bridges": 42, "oxygens_on_one_Si": 13, "O_O_bonds": 0}, "structure_from_the_learned_potentials": {"cell_angstrom": [10.5, 10.5, 30.0], "elements": "O O O O O O Si O O O O O Si Si O O Si O O Si O O Si Si O O O Si O Si Si O O O O O Si O O O Si O O Si Si Si O Si Si Si Si Si O O Si Si O O O O O Si O O Si O O O O O O O Hf O Hf Hf O Hf Hf Hf O Hf O O O O O O O Hf Hf O Hf Hf O O O O Hf O O O Hf O O O O Hf O O O O O Hf O O O Hf Hf Hf O Hf O O O Hf Hf O O O O O O O O O O Hf Hf O O O Hf O Zr O O O La O O O O La Zr La O La O O O O O La La", "tags": "110111010000111101000011111101010110011010100010111110011111100110000001211121212222122121212111212211212112111221112111122221221122122221211122111111111111111111111", "positions_angstrom": [[7.742, 6.762, 11.303], [7.151, 5.343, 15.169], [5.738, 10.232, 6.534], [5.089, 7.202, 17.366], [3.177, 5.025, 10.665], [5.09, 2.275, 9.994], [6.43, 6.566, 7.763], [6.114, 2.997, 15.324], [1.25, 0.537, 7.648], [0.655, 1.933, 5.527], [3.642, 8.702, 6.973], [6.142, 5.999, 9.284], [6.599, 2.693, 10.505], [3.617, 6.526, 10.607], [10.049, 1.363, 9.365], [3.504, 0.607, 11.216], [0.728, 7.141, 8.164], [2.341, 2.03, 9.535], [9.621, 7.134, 5.617], [8.644, 1.46, 8.502], [10.139, 5.967, 7.921], [3.02, 0.403, 5.854], [5.812, 4.572, 15.713], [0.964, 2.531, 13.872], [7.996, 8.231, 13.441], [1.859, 2.391, 12.489], [10.09, 8.136, 11.746], [0.254, 5.406, 13.767], [0.461, 9.756, 5.422], [8.45, 8.14, 11.9], [0.999, 1.764, 8.684], [5.064, 6.551, 11.544], [2.16, 6.698, 7.511], [0.874, 7.174, 9.756], [7.178, 1.692, 11.666], [4.944, 6.432, 7.048], [1.363, 0.512, 6.031], [6.57, 4.246, 11.122], [9.935, 9.27, 15.045], [7.773, 0.113, 8.276], [3.792, 1.314, 9.734], [8.379, 9.39, 6.105], [8.21, 0.173, 13.493], [7.14, 9.61, 7.162], [4.124, 10.233, 6.912], [3.674, 7.267, 7.683], [7.862, 9.497, 11.184], [10.28, 2.947, 6.512], [0.827, 7.146, 11.355], [8.363, 9.273, 14.722], [3.224, 1.416, 12.63], [6.459, 5.872, 10.848], [0.459, 5.788, 12.164], [0.056, 8.493, 7.568], [9.87, 8.713, 6.115], [7.198, 0.122, 12.206], [10.358, 3.767, 13.703], [2.503, 7.392, 11.582], [5.449, 4.562, 17.278], [9.53, 6.141, 14.496], [1.695, 5.616, 14.408], [9.252, 5.818, 6.565], [8.962, 2.128, 7.05], [4.529, 5.16, 14.893], [8.375, 6.299, 15.657], [9.746, 4.379, 5.921], [3.961, 7.389, 9.278], [6.796, 8.162, 7.826], [7.65, 5.815, 6.97], [4.055, 0.388, 8.405], [0.745, 3.134, 7.827], [4.33, 2.451, 13.139], [5.179, 6.66, 23.048], [8.718, 6.933, 20.899], [5.098, 0.256, 19.126], [8.745, 5.89, 19.046], [5.178, 2.776, 24.521], [6.968, 8.367, 20.436], [3.429, 4.072, 24.151], [1.845, 10.32, 18.438], [1.679, 2.777, 24.524], [6.93, 9.323, 24.149], [10.429, 0.293, 22.763], [6.929, 2.822, 22.567], [1.992, 3.014, 15.035], [5.182, 8.028, 24.519], [5.179, 10.468, 24.573], [5.122, 1.586, 20.928], [3.427, 2.821, 22.566], [1.471, 5.593, 19.292], [3.429, 9.322, 24.149], [7.062, 7.042, 18.891], [6.927, 4.072, 24.151], [0.102, 2.775, 20.479], [4.819, 8.404, 15.115], [5.008, 0.112, 16.943], [3.429, 0.294, 22.759], [10.446, 9.671, 18.65], [8.677, 6.658, 23.049], [10.432, 8.073, 22.563], [1.678, 6.884, 20.959], [1.748, 9.363, 20.388], [10.429, 9.32, 24.15], [5.198, 9.409, 20.686], [3.43, 5.545, 22.762], [1.868, 4.048, 20.485], [8.678, 2.032, 20.707], [1.679, 6.658, 23.047], [1.654, 4.541, 17.531], [8.899, 5.743, 17.051], [10.088, 4.428, 19.484], [8.68, 8.027, 24.52], [8.679, 10.469, 24.578], [6.716, 2.92, 20.378], [2.168, 8.387, 14.29], [3.616, 9.31, 18.757], [10.43, 2.82, 22.569], [1.27, 9.914, 15.137], [10.414, 8.455, 20.386], [3.378, 2.709, 20.459], [7.572, 10.269, 15.815], [5.18, 1.409, 23.048], [3.43, 8.072, 22.564], [1.679, 5.218, 24.574], [5.179, 5.218, 24.576], [5.393, 5.778, 18.928], [1.679, 1.408, 23.051], [8.68, 2.778, 24.524], [1.835, 8.985, 16.839], [7.248, 4.609, 19.539], [8.675, 5.218, 24.577], [6.928, 5.544, 22.761], [1.68, 1.576, 21.013], [6.933, 8.073, 22.564], [1.679, 8.027, 24.518], [6.932, 0.296, 22.761], [1.68, 10.468, 24.576], [3.445, 8.109, 20.411], [10.428, 4.072, 24.153], [3.392, 1.485, 18.824], [5.213, 6.852, 20.819], [6.714, 9.538, 18.59], [8.681, 1.41, 23.052], [10.427, 5.545, 22.763], [0.817, 2.805, 16.977], [4.834, 4.032, 20.02], [2.948, 0.384, 13.862], [0.178, 1.22, 14.275], [8.247, 2.171, 14.742], [6.61, 1.717, 18.827], [8.634, 9.511, 20.472], [0.027, 7.002, 18.943], [7.852, 7.86, 15.806], [8.645, 0.509, 18.41], [6.031, 8.81, 16.668], [4.129, 1.769, 15.803], [0.476, 1.791, 18.719], [3.027, 7.019, 16.177], [9.404, 2.482, 16.602], [3.297, 6.47, 18.976], [5.729, 10.235, 12.628], [7.649, 2.524, 9.283], [1.821, 0.991, 16.605], [3.361, 4.56, 13.014], [4.108, 8.773, 13.084]]}, "structure_after_r2SCAN": {"cell_angstrom": [10.5, 10.5, 30.0], "elements": "O O O O O O Si O O O O O Si Si O O Si O O Si O O Si Si O O O Si O Si Si O O O O O Si O O O Si O O Si Si Si O Si Si Si Si Si O O Si Si O O O O O Si O O Si O O O O O O O Hf O Hf Hf O Hf Hf Hf O Hf O O O O O O O Hf Hf O Hf Hf O O O O Hf O O O Hf O O O O Hf O O O O O Hf O O O Hf Hf Hf O Hf O O O Hf Hf O O O O O O O O O O Hf Hf O O O Hf O Zr O O O La O O O O La Zr La O La O O O O O La La", "tags": "110111010000111101000011111101010110011010100010111110011111100110000001211121212222122121212111212211212112111221112111122221221122122221211122111111111111111111111", "positions_angstrom": [[7.779, 6.652, 11.288], [7.325, 5.176, 15.18], [5.738, 10.232, 6.534], [5.384, 6.931, 17.282], [3.244, 4.956, 10.548], [5.098, 2.229, 10.001], [6.43, 6.566, 7.763], [6.262, 2.834, 15.155], [1.25, 0.537, 7.648], [0.655, 1.933, 5.527], [3.642, 8.702, 6.973], [6.142, 5.999, 9.284], [6.614, 2.617, 10.502], [3.643, 6.464, 10.574], [10.047, 1.362, 9.354], [3.578, 0.466, 11.177], [0.728, 7.141, 8.164], [2.338, 1.98, 9.554], [9.621, 7.134, 5.617], [8.644, 1.46, 8.502], [10.139, 5.967, 7.921], [3.02, 0.403, 5.854], [5.95, 4.393, 15.575], [1.13, 2.347, 13.881], [8.05, 8.112, 13.421], [1.995, 2.185, 12.492], [10.139, 7.994, 11.766], [0.394, 5.207, 13.66], [0.461, 9.756, 5.422], [8.502, 8.022, 11.88], [0.999, 1.764, 8.684], [5.087, 6.469, 11.525], [2.16, 6.698, 7.511], [0.894, 7.17, 9.743], [7.262, 1.583, 11.587], [4.944, 6.432, 7.048], [1.363, 0.512, 6.031], [6.574, 4.176, 11.107], [10.181, 9.03, 14.87], [7.773, 0.113, 8.276], [3.8, 1.268, 9.752], [8.379, 9.39, 6.105], [8.397, 0.055, 13.416], [7.14, 9.61, 7.162], [4.124, 10.233, 6.912], [3.674, 7.267, 7.683], [7.91, 9.37, 11.154], [10.28, 2.947, 6.512], [0.877, 7.024, 11.338], [8.6, 9.101, 14.661], [3.385, 1.245, 12.63], [6.48, 5.795, 10.836], [0.53, 5.613, 12.055], [0.056, 8.493, 7.568], [9.87, 8.713, 6.115], [7.311, 0.034, 12.187], [10.512, 3.567, 13.663], [2.538, 7.29, 11.56], [5.475, 4.266, 17.12], [9.657, 5.959, 14.349], [1.844, 5.427, 14.276], [9.252, 5.818, 6.565], [8.962, 2.128, 7.05], [4.729, 5.062, 14.729], [8.6, 6.098, 15.59], [9.746, 4.379, 5.921], [3.961, 7.389, 9.278], [6.796, 8.162, 7.826], [7.65, 5.815, 6.97], [4.055, 0.388, 8.405], [0.745, 3.134, 7.827], [4.486, 2.327, 13.017], [5.464, 6.322, 22.947], [8.996, 6.584, 20.793], [5.372, -0.045, 19.064], [9.026, 5.572, 18.926], [5.463, 2.438, 24.42], [7.24, 8.034, 20.343], [3.713, 3.734, 24.05], [2.081, 10.059, 18.396], [1.964, 2.439, 24.423], [7.215, 8.986, 24.048], [10.714, -0.044, 22.662], [7.213, 2.485, 22.466], [2.161, 2.832, 15.033], [5.466, 7.691, 24.418], [5.463, 10.131, 24.472], [5.397, 1.272, 20.826], [3.712, 2.484, 22.465], [1.748, 5.286, 19.221], [3.714, 8.985, 24.048], [7.35, 6.727, 18.782], [7.211, 3.735, 24.05], [0.39, 2.465, 20.388], [5.054, 8.186, 15.076], [5.298, -0.115, 16.874], [3.714, -0.043, 22.658], [10.703, 9.369, 18.605], [8.962, 6.321, 22.948], [10.717, 7.735, 22.462], [1.966, 6.562, 20.868], [2.019, 9.036, 20.309], [10.714, 8.982, 24.049], [5.466, 9.083, 20.612], [3.715, 5.207, 22.661], [2.14, 3.738, 20.41], [8.95, 1.738, 20.583], [1.963, 6.321, 22.946], [1.951, 4.243, 17.466], [9.221, 5.5, 16.925], [10.369, 4.103, 19.362], [8.964, 7.69, 24.419], [8.963, 10.132, 24.477], [6.99, 2.629, 20.27], [2.41, 8.187, 14.252], [3.876, 9.054, 18.675], [10.715, 2.482, 22.468], [1.508, 9.708, 15.088], [10.681, 8.129, 20.304], [3.663, 2.418, 20.372], [7.856, 10.077, 15.778], [5.465, 1.072, 22.947], [3.715, 7.734, 22.463], [1.963, 4.88, 24.473], [5.463, 4.881, 24.475], [5.665, 5.475, 18.811], [1.964, 1.071, 22.95], [8.965, 2.44, 24.423], [2.047, 8.751, 16.786], [7.51, 4.272, 19.323], [8.96, 4.881, 24.476], [7.212, 5.207, 22.66], [1.979, 1.25, 20.896], [7.217, 7.736, 22.462], [1.963, 7.689, 24.417], [7.216, -0.041, 22.66], [1.965, 10.13, 24.475], [3.719, 7.807, 20.31], [10.713, 3.735, 24.052], [3.696, 1.252, 18.684], [5.494, 6.52, 20.696], [6.975, 9.239, 18.531], [8.966, 1.072, 22.951], [10.711, 5.207, 22.662], [1.013, 2.558, 16.93], [5.122, 3.733, 19.927], [3.139, 0.21, 13.854], [0.356, 1.041, 14.329], [8.426, 1.979, 14.761], [6.864, 1.431, 18.732], [8.896, 9.176, 20.418], [0.309, 6.688, 18.853], [8.124, 7.663, 15.77], [8.906, 0.221, 18.367], [6.294, 8.567, 16.593], [4.33, 1.654, 16.005], [0.748, 1.467, 18.65], [3.266, 6.785, 16.142], [9.586, 2.247, 16.632], [3.558, 6.192, 18.862], [5.852, 10.182, 12.67], [7.642, 2.528, 9.248], [2.052, 0.749, 16.563], [3.518, 4.386, 12.902], [4.316, 8.602, 13.066]]}, "run_times": ["melt and quench of 2 cells with the learned potential PET-MAD, 64 runs (165 atoms): 2,070 to 5,464 s each on 4 vCPUs (AMD EPYC, Intel Xeon).", "r²SCAN relaxation, 128 runs (165 atoms): 116 to 907 s each on 16 vCPUs (AMD EPYC, Intel Xeon).", "HSE06 single point, 4 runs (165 atoms): 551 to 879 s each on 16 vCPUs (AMD EPYC, Intel Xeon)."]}